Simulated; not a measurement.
{"formula": "FeCu2Al3", "space_group": "Cmmm", "property": "magnetic ground state among collinear orders", "method": {"name": "r²SCAN", "program": "dft", "known_error": "On metals of V to Ni other than oxides and halides in our tests, it told rightly whether a magnet has a net moment or is an antiferromagnet in 82 of 96, made strong magnets' net moments 14% too large on average, and gave moments to 13 of 22 that have no magnetic order. Its competing phases and elements may have used any of our builds. Put on one zero, their energies agreed within 0.13 meV per atom in nine of ten, but about one magnetic run in fifty ended in another state."}, "notes": ["The moments are spins alone, and a site's is that within a sphere whose radius is about 0.4 of its atom's shortest bond.", "A label such as Cu1 counts that element's sites, in the structure's order.", "r²SCAN puts the magnetic metals Cr, Fe and Co too low in energy beside many of their compounds, so one that has been made can seem unstable, most of all where that element is among its competing phases.", "Plain r²SCAN's moments in the antiferromagnetic metals that we tested were about right where the measured ones are large, but 1 to 2 μB too high where those are about 2 μB or less. Plain r²SCAN also gives moments, small or large, to many metals that have no magnetic order."], "caution": "Some of these results are doubtful; see the notes after them.", "structure": {"cell": {"a": 4.149, "b": 12.493, "c": 5.834}, "sites": [["Fe", "4i", 0, 0.336, 0], ["Cu", "2a", 0, 0, 0], ["Cu", "2d", 0, 0, 0.5], ["Cu", "4j", 0, 0.3373, 0.5], ["Al", "4l", 0, 0.5, 0.2433], ["Al", "8n", 0, 0.1706, 0.2397]], "relaxed_in": "r²SCAN", "starting_structure": "a calculated one from the Alexandria database"}, "values": {"magnetic_order": "antiferromagnetic", "kind_of_order_is_decided_in_this_method": true, "net_moment_μB_per_formula_unit": 0.0, "site_moments_μB": {"Fe": [1.53, -1.53], "Cu1": [0.04, -0.04]}, "list_of_orders": [{"order": "spins opposed in half of the Fe–Fe pairs at 3.04 Å, all at 4.04 Å and none at 5.80 Å", "energy_meV_per_magnetic_atom": -12.3}, {"order": "the ground state's order (spins opposed in all of the Fe–Fe pairs at 3.04 Å, none at 4.04 Å and none at 5.80 Å)", "energy_meV_per_magnetic_atom": -10.6}, {"order": "parallel spins", "energy_meV_per_magnetic_atom": 0}, {"order": "spins opposed in half of the Fe–Fe pairs at 3.04 Å, all at 4.04 Å and half at 5.80 Å", "energy_meV_per_magnetic_atom": 9.6}]}, "ground_state": {"method": "r²SCAN", "program": "dft", "energy_above_hull_meV_per_atom": 9}, "notes_on_the_results": {"notes": ["By their coarse meshes of k-points, the list's energies can be several meV off.", "Spins are opposed in all of the Fe–Fe pairs at 2.99 Å and in none at 4.10 Å. The spins form alternating (100) layers, 2.1 Å apart.", "This is the lowest state found from 18 collinear starts. The list's distances and energies, per Fe, are from rougher runs with fewer k-points, on the structure relaxed from parallel spins. With the two compared states relaxed and with the full k-points, this state lies 25 meV per Fe below parallel spins. The order that is lowest in the list has no final run to set against this one, so the pattern of the opposed spins is in doubt. The list leaves out further states, from +22 up."]}}